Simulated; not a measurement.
{"formula": "CaAgZn", "space_group": "C2/m", "property": "relaxed structure and formation energy", "method": {"name": "r²SCAN", "program": "dft", "known_error": "On alloys and other crystals with few anions or none in our tests, it missed measured formation enthalpies by 0.05 eV per atom and volumes by 1.5% on average. Its competing phases and elements may have used one too. Put on one zero, their energies agreed within 0.13 meV per atom in nine of ten, but about one magnetic run in fifty ended in another state."}, "notes": ["A learned potential took the relaxation's first steps, and DFT finished it. No distortion of lower symmetry was looked for, except any that an order of spins or orbitals brings, so the crystal may be unstable against one.", "The hull is built from a list of measured and predicted phases of these elements, in the same method. Most of those were relaxed by a learned potential and then loosely by DFT, which in a few left the potential's cell as it was.", "In our tests the cohesive energies of 22 transition metals missed by 0.4 eV per atom on average, and a compound carries its elements' errors in proportion.", "The states at the Fermi level are averaged over about 0.1 eV.", "The formation energy is relative to fcc Ca, fcc Ag and hcp Zn.", "Our list of phases has no other structure of this formula, so none was compared.", "The relaxed crystal is itself among the listed phases, one from the Materials Project."], "values": {"formation_energy_eV_per_atom": -0.299, "energy_above_hull_meV_per_atom": 3, "cohesive_energy_eV_per_atom": 2.44, "band_gap_eV": 0.0, "states_at_fermi_level_per_eV_per_atom": 0.54, "unenhanced_sommerfeld_coefficient_mJ_per_K2_per_mol_of_atoms": 1.28, "density_g_per_cm3": 5.41, "volume_Å3_per_atom": 21.83, "magnetic_order": "none", "dimensions_of_bonding": 3, "is_polar": false, "nearest_neighbours_Å": {"Zn–Zn": 2.58, "Ag–Zn": 2.65, "Ca–Ag": 3.17}, "neighbours": {"Ca": "6 Ag (3 at 3.17, 1 at 3.26 and 2 at 3.38 Å), 6 Zn at 3.17 to 3.35 Å and 4 Ca (1 at 3.71, 1 at 3.81 and 2 at 3.84 Å)", "Ag": "3 Zn (2 at 2.65 and 1 at 2.78 Å), 1 Ag at 2.84 Å and 6 Ca (3 at 3.17, 1 at 3.26 and 2 at 3.38 Å)", "Zn": "1 Zn at 2.58 Å, 3 Ag (2 at 2.65 and 1 at 2.78 Å) and 6 Ca at 3.17 to 3.35 Å"}, "lowest_mixture_of_other_formulas": [{"formula": "Ca2Ag3Zn", "space_group": "Cm", "share_of_atoms": 0.667, "formation_energy_eV_per_atom": -0.294, "structure_is_from": "OQMD"}, {"formula": "CaZn2", "space_group": "Imma", "share_of_atoms": 0.333, "formation_energy_eV_per_atom": -0.318, "structure_is_from": "the Materials Project"}], "energy_above_that_mixture_meV_per_atom": 3}, "structure": {"cell": {"a": 10.657, "b": 4.596, "c": 7.346, "beta": 133.28}, "sites": [["Ca", "4i", 0.0513, 0, 0.3045], ["Ag", "4i", 0.3283, 0, 0.2627], ["Zn", "4i", 0.3421, 0, 0.8983]], "relaxed_in": "r²SCAN", "before_relaxation": {"source": "a calculated one from the Materials Project", "space_group": "C2/m", "cell": {"a": 10.639, "b": 4.612, "c": 7.331, "beta": 133.11}, "sites": [["Ca", "4i", 0.0502, 0, 0.3038], ["Ag", "4i", 0.3281, 0, 0.2639], ["Zn", "4i", 0.3417, 0, 0.897]]}}, "notes_on_the_results": {"notes": ["No lower state came from starting with parallel or opposed spins."]}, "run_times": {"relaxation_and_ground_state": ["r²SCAN single point, 11 runs: from 7 s (6 atoms, 256 k-points, light settings) to 66 s (12 atoms, 128 k-points, spin-polarised, light settings) on 4 vCPUs, summing to 4.2 min.", "r²SCAN relaxation (6 atoms, 288 k-points, 5 steps): 32 s on 4 vCPUs (Intel Xeon Platinum 8488C).", "r²SCAN single point with band energies (6 atoms, 360 k-points, bands at 468 k-points): 74 s on 4 vCPUs (Intel Xeon Platinum 8259CL).", "Together these used 24 vCPU-minutes."]}}